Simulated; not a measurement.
{"formula": "FeTa4S8", "space_group": "P6_3/mmc", "property": "Bader charges", "method": {"name": "r²SCAN, with Bader's analysis of the density", "program": "our DFT code", "known_error": "In our tests on over 100 crystals, our DFT code's and VASP's mean charges of an element differed by 0.01 e in the median, and by about 0.3 e at most, in perchlorates, where our DFT code's match a calculation with all the electrons."}, "notes": ["Sites are numbered by element in the order of the structure's list, and are given only where an element's atoms differ by 0.05 e or more.", "A Bader charge is not an oxidation state: in a salt it's usually smaller, and in an alloy it also counts how the atoms share the space.", "Our own script averages the atoms' charges, and gives any maximum of the density on a bond between two like atoms of a non-metal or metalloid to those atoms.", "Electrons between the atoms, as in an electride, count as an atom's unless the density has a maximum there.", "The values leave out spin–orbit coupling.", "The remaining notes are on the crystal's structure and ground state.", "Without a U, r²SCAN can turn an insulating sulfide or selenide with moments into a metal, as r²SCAN did GaV₄S₈ in our tests, though most such metals had no gap in HSE06 either.", "r²SCAN can give a metal moments that are too large, or that the real one lacks, and can choose the wrong order."], "caution": "The crystal's structure or ground state is in some doubt; see the notes after the results.", "values": {"mean_charges_e": {"Fe": 1.11, "Ta": 1.73, "S": -1.0}, "charges_of_unlike_sites_e": {"S1": -0.94, "S2": -1.03}, "mean_basin_volumes_Å3": {"Fe": 10.6, "Ta": 12.9, "S": 21.7}}, "structure": {"cell": {"a": 6.66, "c": 12.291}, "sites": [["Fe", "2a", 0, 0, 0], ["Ta", "2b", 0, 0, 0.25], ["Ta", "6h", 0.4936, 0.9872, 0.25], ["S", "4f", "1/3", "2/3", 0.1201], ["S", "12k", 0.1675, 0.335, 0.6239]], "relaxed_in": "r²SCAN", "starting_structure": "a calculated one from the Materials Project"}, "ground_state": {"method": "r²SCAN", "program": "our DFT code", "energy_above_hull_meV_per_atom": 0, "magnetic_order": "ferromagnetic"}, "notes_on_the_results": {"notes": ["The remaining notes are on the crystal's structure and ground state.", "A distortion to a lower symmetry shifts atoms by up to 0.03 Å, which is averaged out in the structure that is given."]}, "run_times": {"this_property": ["Our DFT code, r²SCAN single point with Bader charges (26 atoms, 180 k-points, spin-polarised): 73 s on 16 vCPUs (AMD EPYC)."]}}